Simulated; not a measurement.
{"formula": "BiGeTe3", "space_group": "P-31m", "property": "Bader charges", "method": {"name": "r²SCAN+rVV10, with Bader's analysis of the density", "program": "our DFT code", "known_error": "In our tests on over 100 crystals, our DFT code's and VASP's mean charges of an element differed by 0.01 e in the median, and by about 0.3 e at most, in perchlorates, where our DFT code's match a calculation with all the electrons."}, "notes": ["A Bader charge is not an oxidation state: in a salt it's usually smaller, and in an alloy it also counts how the atoms share the space.", "Our own script averages the atoms' charges, and gives any maximum of the density on a bond between two like atoms of a non-metal or metalloid to those atoms.", "The values leave out spin–orbit coupling.", "The remaining notes are on the crystal's structure and ground state.", "Without spin–orbit coupling, the gap in r²SCAN+rVV10 of a compound of Pb, Bi or Po can be far wider than the real one, as it is in PbTe and Bi₂Te₃.", "With spin–orbit coupling a gap in r²SCAN+rVV10 is usually too narrow, so it needn't be nearer the real one than the gap without."], "structure": {"cell": {"a": 7.359, "c": 7.258}, "sites": [["Bi", "2c", "1/3", "2/3", 0], ["Ge", "2e", 0, 0, 0.1661], ["Te", "6k", 0.3349, 0, 0.277]], "relaxed_in": "r²SCAN+rVV10", "starting_structure": "a calculated one, made by putting other elements into a structure from the Materials Project or the Crystallography Open Database and relaxing it with the learned potential PET-OMat"}, "values": {"mean_charges_e": {"Bi": 0.79, "Ge": 0.34, "Te": -0.38}, "mean_basin_volumes_Å3": {"Bi": 27.3, "Ge": 20.0, "Te": 41.0}}, "ground_state": {"method": "r²SCAN+rVV10", "program": "our DFT code", "energy_above_hull_meV_per_atom": 0, "magnetic_order": "none"}, "run_times": {"this_property": ["Our DFT code, r²SCAN+rVV10 single point with Bader charges (10 atoms, 5×5×5 k-mesh): 23 s on 4 vCPUs (AMD EPYC)."]}}